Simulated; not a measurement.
{"property": "migration barrier of a dopant or an impurity", "host": "SnO2", "host_structure": "rutile", "guest": "Li", "defect": "interstitial Li", "charge": 1, "unpaired_electrons": 0, "choice_of_charge": "Only this charge was tried. It needn't be the stable one at a given Fermi level.", "definition": "The highest point of the lowest path that was found on which the guest can travel without end in at least one direction, counted from the defect's lowest form (a form is a relaxed local minimum), at a fixed charge and spin. As for diffusion in equilibrium, the path needn't pass through that form, though a guest that starts there has to get out of it first. The guest may take a host atom's site while that atom stays beside it (within 3.3 Å for the lowest form, unless the path has a lower one, and about 4.7 Å on the way, or 0.3 Å more in the larger cell). It leaves out the energy to form the defect, and any trapping at others.", "method": "Plane-wave PAW DFT in our DFT code, on the host's r²SCAN lattice, with the supercell fixed and all atoms free. Forms were relaxed from many starts and joined by climbing-image elastic bands, in r²SCAN at 420 eV, in 72 sites with one mean-value k-point. The search then went on from its low forms and hops in 270 sites with one mean-value k-point. In all it took 52 relaxations and 26 bands in r²SCAN. r²SCAN's barrier is from single points on the deciding structures, at 520 eV with 2×2×2 k-points. HSE06's adds to each of those the change from r²SCAN to HSE06 in the 72-site cell, where both relaxed the forms and the bands. HSE06 had no search of its own. The barrier has no spin polarisation. Single points at 420 eV, with the searches' k-points, then tested the lowest form and the highest saddle against r²SCAN's triplet and, if that lay under 2.5 eV above, against a start with opposite spins. Warnings about magnetism can come from those. A charged cell has a uniform background, and no correction, which would nearly cancel in a barrier. There is no zero-point, thermal, spin–orbit or added dispersion term.", "known_errors": "Against measured barriers of interstitials, r²SCAN missed 13 in covalent semiconductors, mostly silicon, by 0.11 eV on average (at worst 0.75 too low); 5 of H, Li and He in TiO₂, SnO₂ and In₂O₃ by 0.42 eV on average (at worst 1.15 too low); and 10 loosely measured ones, most in nitrides, by 0.43 eV on average (at worst 1.15 too low). HSE06 did about as well. None was of a halogen or in HfO₂, ZrO₂ or Al₂O₃, and a measured barrier can include trapping or be along a harder direction. The search can miss a lower form or path. A second one, with other random starts and twice the effort, moved 3 of 97 barriers by over 0.1 eV. VASP, on the same structures, came within 0.02 eV of 18 r²SCAN barriers of closed-shell defects in hosts with a gap, on average, and 0.11 at worst.", "migration_barrier_eV": {"r2SCAN": 0.13, "HSE06": 0.15}, "r2SCAN_barrier_is_for_travel": "along [0 0 1]", "directions": {"about": "These are r²SCAN's as relaxed, and those by extent count from form A. Directions and planes are in the conventional cell, and stand for their equivalents, which together may span more dimensions than one path does. All but the lowest had a lighter search, and so are upper bounds.", "r2SCAN_barriers_by_extent_of_travel_eV": {"along [0 0 1]": 0.13, "in all three dimensions": 2.11}}, "path": {"about": "Structures and energies here are r²SCAN's as relaxed, before the final single points, and energies count from form A. A letter stands for all of a form's copies by symmetry, and a hop may be taken either way. Up to five of the lowest forms are listed, with those on the path. Other atoms than those named may lie well off their sites.", "forms": {"A": {"r2SCAN_energy_eV": 0.0, "is": "Li between the sites. Nearest to the guest are 4 O at 1.85 Å."}}, "hops": [{"hop": 1, "between": ["A", "A"], "largest_moves": "Li by 1.6 Å", "r2SCAN_energies_along_it_eV": [0.0, 0.06, 0.13, 0.06, 0.0], "is_the_highest": true}], "a_sequence_of_hops_that_repeats": [1], "at_the_highest_saddle": "Nearest to the guest are 2 O at 1.81 Å and 4 O at 2.21 Å."}, "r2SCAN_as_relaxed_by_sites_in_the_supercell_eV": {"72": 0.12, "270": 0.13, "72, for the larger cell's form and saddle": 0.12}, "structures": {"about": "The cells are the host's r²SCAN ones. The atoms are those within 4.5 Å of the guest, in Å from it, as r²SCAN relaxed them. The saddle needn't lie beside the lowest form.", "space_group": "P4_2/mnm (136)", "conventional_cell_ang": [[4.76, 0.0, 0.0], [0.0, 4.76, 0.0], [0.0, 0.0, 3.2]], "supercell_ang": [[14.28, 0.0, 0.0], [0.0, 14.28, 0.0], [0.0, 0.0, 16.002]], "lowest_form": ["Li 0.00 0.00 0.00", "O -0.91 -1.42 -0.75", "O -1.42 0.91 0.77", "O 0.91 1.43 -0.75", "O 1.42 -0.91 0.77", "Sn -2.51 -0.02 -0.81", "Sn 2.51 0.02 -0.81", "Sn 0.02 -2.51 0.83", "Sn -0.01 2.51 0.83", "O -1.46 0.90 -2.36", "O 1.47 -0.90 -2.36", "O -0.90 -1.47 2.38", "O 0.91 1.47 2.38", "Sn 0.01 -2.37 -2.39", "Sn 0.00 2.38 -2.39", "Sn -2.37 0.00 2.40", "Sn 2.38 0.01 2.41", "O 0.93 -3.32 -0.80", "O -0.92 3.32 -0.80", "O -3.32 -0.92 0.82", "O 3.32 0.93 0.82", "O -3.87 1.47 -0.79", "O -1.47 -3.87 0.81", "O -3.32 -0.94 -2.42", "O 3.87 -1.47 -0.79", "O 1.47 3.87 0.81", "O 3.33 0.94 -2.42", "O 0.95 -3.32 2.43", "O -0.94 3.33 2.43", "O -0.91 -1.44 -3.98", "O 0.92 1.45 -3.98", "O -1.44 0.92 4.00", "O 1.45 -0.91 4.00"], "highest_saddle": ["Li 0.00 0.00 0.00", "O 1.00 1.51 0.00", "O -1.00 -1.51 0.00", "O -1.38 0.84 -1.51", "O -1.38 0.84 1.51", "O 1.38 -0.84 -1.51", "O 1.38 -0.84 1.51", "Sn -2.55 -0.04 0.00", "Sn 2.55 0.04 0.00", "Sn 0.00 2.43 -1.61", "Sn 0.00 -2.43 -1.61", "Sn 0.00 2.43 1.61", "Sn 0.00 -2.43 1.61", "O -0.93 3.31 0.00", "O 0.93 -3.31 0.00", "O -0.92 -1.47 -3.19", "O 0.92 1.47 -3.19", "O 0.92 1.47 3.19", "O -0.92 -1.47 3.19", "O -3.34 -0.93 -1.63", "O -3.34 -0.93 1.63", "O 3.34 0.93 -1.63", "O 3.34 0.93 1.63", "Sn -2.35 0.01 -3.19", "Sn -2.35 0.01 3.19", "Sn 2.35 -0.01 -3.19", "Sn 2.35 -0.01 3.19", "O -3.87 1.48 0.00", "O 3.87 -1.48 0.00", "O 1.46 3.86 -1.60", "O 1.46 3.86 1.60", "O -1.46 -3.86 -1.60", "O -1.46 -3.86 1.60"]}, "warnings_in_any_run_including_those_set_aside": {"cutoff_below_recommended": "The cutoff of 420 eV is below the recommended 500 eV.", "barrier_in_doubt": "The path is highest at an end point, so it has no barrier, to the accuracy of force_tolerance.", "neb_end_point": "The last end point is at least 0.115 eV higher than another geometry on the same side of the energy maximum, so the barrier from this end point is underestimated.", "lost_moment": "An atom or the cell lost its initial magnetic moment."}, "run_times": ["a first look at one charge, with several r²SCAN relaxations side by side, in our DFT code (73 atoms): 154 s on 16 vCPUs (AMD EPYC).", "a stretch of the search, which is many r²SCAN relaxations and elastic bands, in our DFT code, 2 runs (73 to 271 atoms): 1,589 to 2,878 s each on 16 vCPUs (AMD EPYC).", "r²SCAN single point, in our DFT code, 2 runs (73 atoms): 13 to 15 s each on 16 vCPUs (AMD EPYC).", "r²SCAN single point, at the higher cutoff and on the finer mesh, in our DFT code, 2 runs (271 atoms): 339 to 342 s each on 16 vCPUs (AMD EPYC).", "relaxations in r²SCAN and then in HSE06, in our DFT code (73 atoms): 57 s on 16 vCPUs (AMD EPYC).", "elastic bands in r²SCAN and then in HSE06, with their ends' relaxations, in our DFT code (73 atoms): 226 s on 16 vCPUs (AMD EPYC).", "HSE06 single point, in our DFT code (73 atoms): 41 s on 16 vCPUs (AMD EPYC).", "r²SCAN single points that test a closed shell against spin-polarised states, in our DFT code, 3 runs (73 to 271 atoms): 33 to 673 s each on 16 vCPUs (AMD EPYC)."]}